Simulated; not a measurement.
{"material": "amorphous Ge₄₀Se₆₀", "family": "selector and phase-change alloys", "design": {"base": "Ge", "second": "Se", "second_percent": 60, "third": null, "third_percent": 0, "fourth": null, "fourth_percent": 0}, "nominal_atomic_percent": {"Ge": 40.0, "Se": 60.0}, "method": "A learned potential (a NEP) cooled 6 melts of about 100 atoms (starting temperature 1200 K) at 0.7 K/ps, under 0.3 GPa, and another, PET-MAD, annealed them. r²SCAN+rVV10 then relaxed each glass's atoms and volume at 0 K. The melts were cooled under a load, which was chosen to bring six trial glasses near their measured densities. So fast a quench leaves more disorder than a real glass has, and the composition may really crystallise or unmix. The cells were relaxed in r²SCAN+rVV10 at one k-point, without spin, first by VASP and then more tightly by our DFT code, which moved a cell's atoms by up to 0.13 Å. The density, the neighbours, the spectrum and HSE06's levels are our DFT code's, of the cells as it left them. The moduli, the formation energy and any dielectric constant are VASP's, of the cells as VASP had left them. A cell counts as relaxed if no force is over 0.15 eV/Å. A learned potential proposes how the ions follow a strain or a field, and directions in which it slides are pinned. That can leave one cell's modulus a fifth too high. The moduli are Voigt's averages, an upper bound. Neighbours are counted within 0.4 Å of the sum of their covalent radii but not across four-membered rings, and their means are over the atoms. The mean bond length averages each kind of bond's median. The formation energy is from the elements' crystals and molecules, whose runs had their own cutoff and k-meshes, with no correction. The electrons' responses are plain r²SCAN's. The spectrum is our DFT code's, of independent electrons on a 2×2×2 mesh, with the empty bands raised by HSE06's shift. Tauc's line is fitted where α is 100,000 to 400,000 per cm. The index is at 1550 nm, from that spectrum alone. The index leaves out the defects' absorption, below the Tauc gap or under 0.25 eV in r²SCAN. From that cut up to the foot of the range of Tauc's fit, or to 0.2 eV above the cut if that is higher, ε₂ is capped by a curve of Tauc's form, (1 − cut/E)², which is scaled to meet the spectrum there, so that ε₂ falls to zero with no step. That shape is a choice. The index's standard error holds the cut and the cap still. A nearly gapless cell's index can be a fifth from the others'. In plain r²SCAN the mean gap of the cells is 1.01 eV at Γ, but 0.92 eV on the spectrum's mesh, so a gap at Γ can overstate a cell's band gap.", "check_against_measurements": {"summary": "Against measurements on chalcogenide films and glasses, this method's mean error, and its root-mean-square error in a change, were: density 3% low and 4% (32 cases, and 1 with no value); Young's modulus 14% low and 20% (32 cases); index 7% high and 11% (18 cases); dielectric constant κ 4% high and 24% (8 cases, and 2 with no value); Tauc gap 22% low and 29% (27 cases). Over amorphous materials of all sorts, they were 1% high and 2% for 50 bond lengths, and 1% high and 13% for 53 coordination numbers. Between like materials the Tauc gap did no better than predicting no change. There were too few cases to judge dielectric constant κ. No formation energy or thermal conductivity was compared. The check didn't have the cap on the spectrum, or our DFT code's relaxation, spectra and levels, so the errors with those are untested.", "properties": {"density": {"bar": "met", "least_change_taken_as_resolved": "10%"}, "Young's modulus": {"bar": "missed, with an error in a change of 20%, against a bar of 13% and 44% for predicting no change", "least_change_taken_as_resolved": "22%"}, "refractive index": {"bar": "missed, with an error in a change of 11%, against a bar of 3.5% and 22% for predicting no change", "least_change_taken_as_resolved": "13%"}, "mean bond length": {"bar": "missed, with an error in a change of 2.7% among films, against a bar of 2% and 22% for predicting no change", "least_change_taken_as_resolved": "4%"}, "mean coordination number": {"bar": "missed, with an error in a change of 13% (15% among films), against a bar of 10% and 69% for predicting no change", "least_change_taken_as_resolved": "17%"}}, "failed": {"Tauc gap, between like materials": "an error in a change of 29%, against a bar of 9% and 24% for predicting no change"}}, "density_g_per_cm3": {"mean": 4.461, "standard_error": 0.036, "cells": 6}, "youngs_modulus_gpa": null, "refractive_index": {"mean": 2.797, "standard_error": 0.021, "cells": 6}, "static_dielectric_constant": {"mean": 13.001, "standard_error": 0.58, "cells": 4}, "tauc_gap_ev": {"mean": 1.289, "standard_error": 0.059, "cells": 6}, "mean_coordination": {"mean": 2.76, "standard_error": 0.015, "cells": 6}, "mean_bond_length_angstrom": {"mean": 2.404, "standard_error": 0.001, "cells": 6}, "formation_energy_ev_per_atom": {"mean": -0.18, "standard_error": 0.002, "cells": 6}, "reuss_lower_bound_on_youngs_modulus_gpa": null, "neighbours": {"Ge": {"Ge": {"number": 0.367, "median_distance_angstrom": 2.525}, "Se": {"number": 3.267, "median_distance_angstrom": 2.397}}, "Se": {"Ge": {"number": 2.178, "median_distance_angstrom": 2.397}}}, "spectrum": {"note": "Near and below the gap it includes the defect states that so fast a quench leaves. There one cell's transition can dominate, and so coarse a mesh can exaggerate it.", "photon_energy_ev": [0.3, 0.8, 1.3, 1.8, 2.3, 2.8, 3.3, 3.8, 4.3], "epsilon_2": [0.0, 0.0, 0.105, 1.486, 3.384, 5.283, 6.436, 7.109, 8.128]}, "each_cells_hse06_gap_between_levels_at_gamma_ev": [1.63, 1.413, 1.465, 1.057, 1.429, 1.448], "hse06_shift_of_the_spectrum_ev": 0.457, "each_cells_refractive_index": [2.81, 2.745, 2.869, 2.786, 2.736, 2.835], "notes_on_the_results": {"why_null": "Values of youngs_modulus_gpa and reuss_lower_bound_on_youngs_modulus_gpa that aren't known to be sound are left out.", "remarks": ["HSE06's highest filled and lowest empty levels at Γ may be a defect's.", "HSE06's shift is how much further apart it puts the six levels on each side of the gap, on average, than r²SCAN does.", "Tauc's line is fitted to the cells' mean r²SCAN spectrum of independent electrons, raised by HSE06's shift, where α is 100,000 to 400,000 cm⁻¹.", "The cells that have a spectrum have a mean density of 4.461 g/cm³.", "The index depends on the place and the shape of its cut. With a linear ramp from 0.2 eV below the cut to 0.2 eV above it, in place of the cap, it would be 2.804."]}, "run_times": ["melt and quench on a learned NEP in LAMMPS, and an anneal on PET-MAD-S 1.6, 6 runs (100 atoms): 774 to 871 s each on 4 vCPUs (AMD EPYC, Intel Xeon).", "r²SCAN+rVV10 relaxation in our DFT code, 6 runs (100 atoms): 107 to 184 s each on 8 vCPUs (AMD EPYC, Intel Xeon).", "r²SCAN optical spectrum and HSE06 levels in our DFT code, 6 runs (100 atoms): 107 to 205 s each on 16 vCPUs (AMD EPYC, Intel Xeon)."]}